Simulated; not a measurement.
{"formula": "ZnO", "space_group": "P6_3mc", "property": "point defect", "of": {"defect": "La on Zn's site"}, "method": {"name": "r²SCAN supercell at one k-point, searched from several starting structures in PBEsol, corrected for its size, and set against HSE06's band edges, with the energies of the states that are stable or nearly so from a larger supercell of 140 atoms", "program": "VASP 6.6.1, with our DFT code for the band edges and the permittivity, and pydefect 0.10.1 for the correction", "known_error": "Twenty donors' levels were 0.15 eV from measured ones on average, but the seven deeper than 0.1 eV were 0.4 off and the worst 1.4; formation energies were 0.5 eV off for Schottky and Frenkel pairs, nearly all in halides, and a like calculation of neutral oxygen vacancies was 0.8 eV off; those tests had no larger supercell."}, "notes": ["Charges from +1 to −1 were calculated, in a supercell of 72 atoms whose images lie 9.7 Å apart. There, at one mean-value k-point, away from Γ, VASP relaxed ten defect structures with PBEsol, and then, with r²SCAN, the best at each charge that the defect held. A relaxation stops, often at its first step in the second functional, once it is predicted to gain under 4 meV more in the first or 8 meV in the second, and that gain is counted. One that runs out of steps may have up to 50 meV left. The size correction (after Kumagai and Oba) uses a static permittivity of 8.8 to 9.7 by axis.", "The remaining notes are on the crystal's structure and ground state.", "The gap of an oxide of Zn, Cd, In or tetravalent Sn in r²SCAN is often half the real one."], "caution": "Some of these results are doubtful; see the notes after them.", "structure": {"cell": {"a": 3.235, "c": 5.212}, "sites": [["Zn", "2b", "1/3", "2/3", 0], ["O", "2b", "1/3", "2/3", 0.3795]], "relaxed_in": "r²SCAN", "starting_structure": "a measured one from the Crystallography Open Database"}, "values": {"host_band_gap_eV": 2.53, "stable_charges": [1, 0], "further_charges_may_be_stable": true, "transition_levels": [{"charges": "+1/0", "above_valence_band_eV": 2.49, "below_conduction_band_eV": 0.03, "kind": "shallow donor"}], "formation_energy_with_fermi_level_at_valence_band_top_eV": {"+1": -1.31, "0": 1.18}, "formation_energy_with_fermi_level_in_mid_gap_eV": -0.05, "growth_for_these_energies": {"favours_the_defect": "most", "chemical_potentials_from_elements_at_0_K_eV": {"La": -4.3, "Zn": 0.0}, "in_equilibrium_with": ["elemental Zn", "solid La₂O₃ from the Materials Project"]}}, "ground_state": {"method": "r²SCAN", "program": "our DFT code", "energy_above_hull_meV_per_atom": 0, "magnetic_order": "none"}, "notes_on_the_results": {"notes": ["Aligned by the mean electrostatic potential, HSE06's valence-band top lies 0.92 eV below r²SCAN's, and its conduction-band bottom 0.38 eV above r²SCAN's, whose gap is 1.23 eV with the supercell's settings. Unless it is said below, a deep level stays put while those edges move, so its depth changes by that edge's shift.", "With r²SCAN, VASP also relaxed the states that are stable or nearly so in a larger supercell, of 140 atoms whose images lie 12.4 Å apart, and corrected them likewise. That changed their energies by −0.13 eV at +1. The results include those changes, while the structures and any other state's energy are the first cell's. Counting from the valence-band top, the first cell alone gave (+1/0) shallow, about 0.034 eV from the conduction-band bottom by a hydrogen-like model. A still larger cell might move the formation energy by up to as much again, either way.", "The level (+1/0) is shallow: no deeper state of its electron was found by a search that began in PBEsol, and a hydrogen-like model with a calculated band mass of 0.2 free-electron masses binds it by roughly 0.034 eV.", "At a charge of +1, it has 4 O at 2.25 to 2.30 Å, where Zn had 4 O at 1.97 Å.", "Where La has a partly filled d or f shell, its levels are less sure, since r²SCAN misplaces such a shell. At a charge of −1 the extra electrons spread widely from each of the search's usual starting structures that settled in PBEsol, whose conduction band lies too low. So four distorted starting structures were relaxed again at a k-point where that band lies 1.32 eV higher. None gave a settled structure with those electrons localised in the gap. A DX centre isn't ruled out.", "O₂ is taken as no richer than at 1000 K and 1 bar, and all else is at 0 K. With the Fermi level less than 1.31 eV above the valence-band top its energy is below zero, so it would form until it had pushed the Fermi level back. The supercell's shape and volume were held, and the strain around this La reaches its images, so the formation energies may be too high or too low.", "Only the nearest neighbours are listed, so longer bonds may be left out. HSE06 often makes so wide a gap too narrow, by a few tenths of an eV or, in the widest, by over 2 eV, so levels may lie further from one edge or both than is given, and one just inside the true gap may be missed. The edges' error also passes into the formation energies of charged states, and of those with a shallow or localised carrier.", "The functionals r²SCAN, HSE06 and DD-RSH-CAM agree that this defect can turn positive (a donor level), and that it is stable at a charge of +1 and 0. A level counts here however deep it is, and needn't dope the crystal. Further charges may be stable in each. The one level that can be compared is (+1/0): r²SCAN, HSE06 and DD-RSH-CAM make it shallow by the same hydrogen-like model, and differ by 1% of the gap. These results aren't independent: each hybrid starts from r²SCAN's structures and spins and tries no other charge, and r²SCAN takes HSE06's band edges.", "Across a series of dopants on Zn's site in this crystal, r²SCAN and HSE06 mostly agree on the trend of the levels that both give as values. Among 14 dopants, 63 pairs of those levels have the same charges and lie at least 5% of the gap apart in some functional, and both put 62 of these pairs in the same order. That leaves out any level that one of them doesn't settle, on which they may agree less. On whether a dopant can turn positive, negative, both or neither anywhere in the gap, they agree for 13 of the 13 whose stable charges both give. DD-RSH-CAM has too few of those levels to be compared."]}, "run_times": {"this_property": ["Our DFT code, r²SCAN single point (4 atoms, 245 k-points): 4 s on 4 vCPUs (Intel Xeon Platinum 8488C).", "Our DFT code, HSE06 single point with band energies (4 atoms, 405 k-points, bands at 1 k-point): 16 s on 16 vCPUs (AMD EPYC).", "Our DFT code, r²SCAN single point with band energies (4 atoms, 486 k-points, bands at 4 k-points): 6 s on 4 vCPUs (Intel Xeon Platinum 8488C).", "Our DFT code, r²SCAN DFPT Γ-point phonons, permittivity and Born charges with their ground state (4 atoms, 600 k-points, further k-points of its own for the field's response): 44 s on 4 vCPUs (Intel Xeon).", "pydefect, finite-size charge corrections, 10 runs: 2 s each on 4 vCPUs, summing to 20 s.", "Its runs, timed or not, include those on the perfect crystal, and any on an element, but not those behind its hull of competing phases."]}}